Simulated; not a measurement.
{"formula": "BaTa6O16", "space_group": "Amm2", "property": "effective masses", "method": {"name": "r²SCAN without spin–orbit coupling or phonons, as the bare bands' conductivity masses, averaged over each edge's carriers at 300 K", "program": "The DFT code and BoltzTraP2 26.3.1", "known_error": "In our tests against HSE06 with spin–orbit coupling, r²SCAN's mean masses were 8% off for the electrons of 12 semiconductors and 13% off for the holes of nine, which were mostly too light."}, "notes": ["A carrier's mass is the harmonic mean over directions.", "The distance to the next band is the least at one k-point, among the states within 0.1 eV of the edge.", "Coordinates of k are in the reciprocal axes of the conventional cell.", "The remaining notes are on the crystal's structure and ground state.", "The gap in r²SCAN is typically 20 to 30% too narrow, by our tests."], "structure": {"cell": {"a": 3.882, "b": 10.283, "c": 15.124}, "sites": [["Ba", "2a", 0, 0, -0.0001], ["Ta", "2b", 0.5, 0, 0.1943], ["Ta", "2b", 0.5, 0, 0.4074], ["Ta", "4e", 0.5, 0.1852, 0.5848], ["Ta", "4e", 0.5, 0.1858, 0.8334], ["O", "2a", 0, 0, 0.1856], ["O", "2a", 0, 0, 0.4032], ["O", "2b", 0.5, 0, 0.5427], ["O", "2b", 0.5, 0, 0.8777], ["O", "4d", 0, 0.1763, 0.8516], ["O", "4d", 0, 0.1908, 0.5812], ["O", "4e", 0.5, 0.1225, 0.2944], ["O", "4e", 0.5, 0.1269, 0.0951], ["O", "4e", 0.5, 0.1504, 0.7112], ["O", "4e", 0.5, 0.1983, 0.4473]], "relaxed_in": "r²SCAN", "starting_structure": "a calculated one from the Materials Project"}, "values": {"electron_mass_mₑ": 0.74, "electron_masses_by_direction_mₑ": {"along a": 0.37, "along b": 0.91, "along c": 3.5}, "electron_density_of_states_mass_mₑ": 1.5, "effective_density_of_conduction_states_at_300_K_per_cm3": 4.4e+19, "conduction_bottom_at": "zone-boundary point k = (0, 0.5, 0.5)", "distance_to_the_next_conduction_band_eV": 0.03, "hole_mass_mₑ": 2.7, "hole_masses_by_direction_mₑ": {"along a": 1.3, "along c": 3.5, "along b": 12}, "hole_density_of_states_mass_mₑ": 3.6, "effective_density_of_valence_states_at_300_K_per_cm3": 1.7e+20, "valence_top_at": "zone-boundary point k = (0.5, 0, 1)", "distance_to_the_next_valence_band_eV": 0.12}, "ground_state": {"method": "r²SCAN", "program": "dft", "energy_above_hull_meV_per_atom": 7, "magnetic_order": "none"}, "run_times": {"this_property": ["r²SCAN single point with band energies, 6 runs (23 atoms, 40 k-points): from 31 s (bands at 175 k-points) to 68 s (bands at 320 k-points) on 16 vCPUs, summing to 5.2 min.", "BoltzTraP2, band interpolation and Boltzmann transport (23 atoms, 8 bands, 675 irreducible k-points): 20 s on 4 vCPUs (AMD EPYC).", "Together these used 84 vCPU-minutes."]}}